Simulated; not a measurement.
{"formula": "NdBO3", "space_group": "Pnma", "property": "elastic stiffness", "method": {"name": "r²SCAN, from the stresses under strains of about 1% with the atoms relaxed, at 0 K", "program": "our DFT code", "known_error": "In our tests of r²SCAN on semiconductors and insulators without moments, the bulk modulus was typically 6% from the measured one (167 crystals), and the shear modulus 4%, mostly too high (57)."}, "notes": ["The constants are the independent ones, in Voigt's notation, with x along a and y in the plane of a and b.", "The first three moduli are a polycrystal's, as Hill's means of Reuss's and Voigt's bounds, and they give the sound speeds and the Debye temperature. The hydrostatic bulk modulus is a single crystal's, in the limit of zero pressure. The minimum conductivity is Cahill's estimate of what vibrations alone would carry in the same solid fully disordered, at high temperature, and isn't the crystal's.", "An elastically stable crystal can still have unstable vibrations.", "With 4f held in the core, any softening from those electrons' order or their response to a strain is left out. In our tests on 19 such crystals of trivalent lanthanides, eight of them elements, the bulk modulus was typically 4% from the measured one.", "The remaining notes are on the crystal's structure and ground state.", "Nd is calculated as trivalent, with its 4f electrons held in the core, so their moment and levels are left out. Its PAW file is pslibrary's, regenerated with an added f projector that was set by agreement with VASP.", "The gap in r²SCAN is usually too narrow, but the 4f levels that are left out, above all Pr's and Tb's, can really lie inside a wide gap, and make the real one narrower still."], "structure": {"cell": {"a": 5.744, "b": 5.048, "c": 8.1}, "sites": [["Nd", "4c", 0.2422, 0.25, 0.0848], ["B", "4c", 0.0832, 0.25, 0.7377], ["O", "4c", 0.099, 0.25, 0.5696], ["O", "8d", 0.0876, 0.0157, 0.8235]], "relaxed_in": "r²SCAN", "starting_structure": "a measured one from the Crystallography Open Database"}, "values": {"bulk_modulus_GPa": 124, "shear_modulus_GPa": 58.2, "young_modulus_GPa": 151, "poisson_ratio": 0.3, "elastically_stable": true, "elastic_constants_GPa": {"C11": 152, "C12": 62.4, "C13": 98.4, "C22": 281, "C23": 99.3, "C33": 195, "C44": 72.2, "C55": 73.2, "C66": 41.4}, "density_g_per_cm3": 5.74, "hydrostatic_bulk_modulus_GPa": 120, "bulk_modulus_bounds_GPa": [120, 128], "shear_modulus_bounds_GPa": [54.6, 61.9], "universal_anisotropy_index": 0.72, "bulk_over_shear_modulus": 2.12, "young_moduli_along_x_y_z_GPa": [102, 229, 118], "linear_compressibilities_along_x_y_z_per_TPa": [4.6, 1.89, 1.85], "longitudinal_sound_speed_km_per_s": 5.92, "transverse_sound_speed_km_per_s": 3.18, "mean_sound_speed_km_per_s": 3.56, "debye_temperature_K": 466, "minimum_lattice_thermal_conductivity_W_per_m_K": 1.3}, "ground_state": {"method": "r²SCAN", "program": "our DFT code", "energy_above_hull_meV_per_atom": 0, "magnetic_order_without_4f_moments": "none"}, "run_times": {"this_property": ["Our DFT code, r²SCAN relaxation in a fixed cell for the elastic constants, 7 runs (20 atoms, 90 k-points): from 11 s (2 steps) to 18 s (5 steps) on 16 vCPUs (AMD EPYC), summing to 1.8 min."]}}